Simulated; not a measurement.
{"formula": "Ag5Bi2F12", "space_group": "C2/m", "property": "band gap", "method": {"name": "HSE06, without phonons or spin–orbit coupling, but for the values that name the coupling", "program": "dft", "known_error": "We have no test on such magnets, and in our tests on 44 magnetic insulators of 3d metals HSE06 missed the measured gap by 0.7 eV on average."}, "notes": ["The least direct gap is taken within one spin.", "HSE06's band edges were sought on its k-mesh, at points where the ground state's bands lie at or near their edges, and where its own levels pointed to a narrower gap. So a place that symmetry doesn't fix is usually taken from those bands, and is only rough.", "That is with the moments along c, and is only an estimate, since a magnet's band edges may be other states in the two methods.", "Coordinates of k are in the reciprocal axes of the conventional cell.", "The remaining notes are on the crystal's structure and ground state.", "r²SCAN can choose the wrong magnetic order, or give one to a crystal that really has none."], "caution": "The crystal's structure or ground state is in some doubt; see the notes after the results.", "structure": {"cell": {"a": 7.981, "b": 7.58, "c": 9.079, "beta": 95.97}, "sites": [["Ag", "2a", 0, 0, 0], ["Ag", "4i", 0.3126, 0, 0.1668], ["Ag", "4i", 0.3135, 0, 0.8475], ["Bi", "4h", 0, 0.2416, 0.5], ["F", "4i", -0.0847, 0, 0.3635], ["F", "4i", 0.4566, 0, 0.6419], ["F", "8j", 0.1052, 0.2209, -0.1067], ["F", "8j", 0.2692, 0.3125, 0.6388]], "relaxed_in": "r²SCAN", "starting_structure": "a calculated one from the Alexandria database"}, "values": {"band_gap_eV": 1.38, "gap_type": "between opposite spins", "valence_top_at": "zone-boundary point k = (0, 0, 0.5)", "conduction_bottom_at": "near k = (0, 0.4, 0)", "least_direct_gap_eV": 1.42, "least_direct_gap_at": "Γ", "band_gap_with_spin_orbit_eV": 1.35, "sizes_of_the_largest_moments_within_atomic_spheres_μB": {"Ag": 0.49, "F": 0.11}}, "ground_state": {"method": "r²SCAN", "program": "dft", "energy_above_hull_meV_per_atom": 78, "band_gap_eV": 0.45, "band_gap_with_spin_orbit_eV": 0.42, "magnetic_order": "ferromagnetic", "kind_of_order_is_decided_in_this_method": false}, "notes_on_the_results": {"notes": ["The valence top is in the majority spin, and the conduction bottom in the other.", "The gap with spin–orbit coupling is HSE06's, less the 0.03 eV that the coupling takes from the gap in r²SCAN on this structure.", "The coupling changes the ground state's gap by at most a third, and on average narrows its direct gaps by under a third of the least one, so the bands are taken not to be inverted by it.", "The remaining notes are on the crystal's structure and ground state.", "The crystal's relaxation moved far from the starting structure.", "The magnetic order is undecided, since the lowest states are too close to rank with confidence.", "The gap depends on the order: in r²SCAN and on the same k-points, another state, with opposed spins and no net moment, has a gap that is 0.06 eV wider."]}, "run_times": {"this_property": ["HSE06 single point with band energies (19 atoms, 30 k-points, bands at 9 k-points, spin-polarised): 55 s on 16 vCPUs (AMD EPYC)."]}}